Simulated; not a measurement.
{"formula": "Hf2ZrZn3", "space_group": "P4/mmm", "property": "optical response and colour of a metal", "method": {"name": "r²SCAN", "program": "dft", "known_error": "In our tests on 21 metals, its reflectance near 633 nm missed the measured one by 4 percentage points in the median, but by 19 to 28 in copper, TiN and AuAl₂, and in an earlier test by 38 in VN."}, "notes": ["The spectrum is that of independent particles, without local fields or spin–orbit coupling. The free electrons' damping isn't calculated, but taken as 0.1 eV. The transitions between bands are smeared by 0.1 eV, and their lifetimes, which would smooth peaks and dips, are left out.", "A reflectance is a flat surface's at normal incidence, and the colour is that of its mirror reflection in daylight. They and ε are means over polarisations. The film is free-standing and has that mean ε, and the sunlight is AM1.5G. The sphere is far smaller than the wavelength, and a value for a range is a mean over photon energy.", "The lowest plasmon is taken as the first energy at which ε₁ rises through zero with an ε₂ under 2, or under 5 if that zero is sharp. The strongest peak of energy loss can lie far higher. Over 8 eV ε₁ often grazes zero, so the plasmon can be many eV wide, and another zero could have counted. Its energy hasn't been tested against measurement."], "structure": {"cell": {"a": 3.288, "c": 9.915}, "sites": [["Hf", "2g", 0, 0, 0.3347], ["Zr", "1a", 0, 0, 0], ["Zn", "1d", 0.5, 0.5, 0.5], ["Zn", "2h", 0.5, 0.5, 0.1719]], "relaxed_in": "r²SCAN", "starting_structure": "a calculated one from the Alexandria database"}, "values": {"unscreened_plasma_energy_of_free_electrons_eV": 2.19, "least_unscreened_plasma_energy_over_polarisations_eV": 2.05, "polarisation_of_plasmon_and_onset": "none, as they are those of the mean ε", "lowest_plasmon_eV": 15.85, "interband_onset_eV": null, "reflectance_percent": {"450 nm": 55, "550 nm": 58, "633 nm": 55, "650 nm": 55}, "permittivity_at_633_nm": {"ε1": 6.6, "ε2": 27}, "interband_ε2": {"0.5 eV": 45, "0.75 eV": 37, "1 eV": 30, "1.25 eV": 24, "1.5 eV": 28, "2 eV": 27, "3 eV": 14, "5 eV": 7.3}, "colour_CIELAB": {"L*": 80, "a*": -2, "b*": 2, "C*": 2}, "sunlight_absorbed_by_an_opaque_piece_percent": 44, "daylight_through_a_10_nm_film_percent": 17, "width_of_hyperbolic_range_eV": 0.0, "absorption_of_a_small_sphere_in_water_um2_per_um3": {"400 to 700 nm": 13, "700 to 1350 nm": 4.1}, "mean_interband_ε2_from_800_to_2500_nm": 31}, "ground_state": {"method": "r²SCAN", "program": "dft", "energy_above_hull_meV_per_atom": 22, "magnetic_order": "none"}, "notes_on_the_results": {"notes": ["The free electrons' plasma energy is 2.19 eV (2.3 across c and 2.0 along c). The mean ε₁ first rises through zero at 0.37 eV, but with an ε₂ of 63 that is too damped to count as a plasmon. The lowest zero that is sharp, or has little loss, is the plasmon at 15.85 eV.", "The mean ε₂ of the transitions between bands is already over 1 at 0.3 eV, the lowest energy that is looked at, so no onset is given. A clear window, in which it stays under 1 just above the plasmon, is looked for only where the plasmon lies under 5 eV.", "The absorption of a small sphere of it in water has no strong, clear peak between 0.5 and 5 eV, but rises to 72 μm² per μm³ by 5 eV. The sphere's plasmon needs ε₁ near −3.5 and a small ε₂.", "From 7.79 eV to 8 eV, the highest that is looked at, ε₁ is negative for one polarisation and positive for another, and that is the widest of several such stretches. But to count as hyperbolic it has to be larger in size than ε₂ in both, and no such range is 0.05 eV wide. Within that stretch it comes nearest at 7.85 eV, where ε is 1.0 + 8.4i across c and −1.2 + 8.9i along c."]}, "run_times": {"this_property": ["r²SCAN single point with independent-particle optics (6 atoms, 588 k-points, 147-point k-mesh for the optics, 98 bands, k·p interpolation between the k-points): 48 s on 4 vCPUs (AMD EPYC)."]}}